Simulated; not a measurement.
{"formula": "NaPb2BiBr8", "space_group": "P2/m", "property": "refractive index and optical absorption", "method": {"name": "r²SCAN with spin–orbit coupling, by independent particles, with the shift that would give HSE06's gap without the coupling, and without excitons, local fields or phonons", "program": "dft", "known_error": "In our tests it missed 15 measured gaps of compounds of Tl, Pb or Bi by 0.4 eV on average, mostly too low, and eight refractive indices were 4% too high."}, "notes": ["Each transition is smeared by 0.1 eV, which limits how well an onset is placed.", "In our tests on five halides of Tl or Pb, HSE06's gap with the coupling was 0.4 to 1.0 eV narrower than the measured one.", "The remaining notes are on the crystal's structure and ground state.", "Without spin–orbit coupling, the gap in r²SCAN+rVV10 of a compound of Pb, Bi or Po can be far wider than the real one, as it is in PbTe and Bi₂Te₃.", "With spin–orbit coupling a gap in r²SCAN+rVV10 is usually too narrow, so it needn't be nearer the real one than the gap without."], "structure": {"cell": {"a": 6.696, "b": 8.734, "c": 7.057, "beta": 90.4}, "sites": [["Na", "1a", 0, 0, 0], ["Pb", "2l", 0.5, 0.2427, 0.5], ["Bi", "1b", 0, 0.5, 0], ["Br", "2m", 0.2481, 0, 0.6552], ["Br", "2n", 0.2292, 0.5, 0.6583], ["Br", "4o", 0.2458, 0.2565, 0.1428]], "relaxed_in": "r²SCAN+rVV10", "starting_structure": "a calculated one from the Alexandria database"}, "values": {"refractive_index_at_long_wavelengths": 2.24, "electronic_permittivity": 5.03, "refractive_index_at_589_nm": 2.49, "refractive_index_at_589_nm_by_polarisation": {"along b": 2.44, "at 36° from a": 2.48, "at 37° from c": 2.53}, "birefringence_at_long_wavelengths": 0.018, "birefringence_at_589_nm": 0.089, "abbe_number": null, "onset_of_direct_absorption_at_1_per_μm_eV": 2.45, "onset_above_band_gap_eV": 0.23, "onset_of_direct_absorption_at_10_per_μm_eV": 2.69, "direct_absorption_at_589_nm_per_μm": 0, "efficiency_of_an_ideal_solar_cell_0.5_μm_thick_by_direct_absorption_percent": 11.8}, "ground_state": {"method": "r²SCAN+rVV10", "program": "dft", "energy_above_hull_meV_per_atom": 37, "magnetic_order": "none"}, "notes_on_the_results": {"notes": ["Every transition is moved up by 0.42 eV, which without the coupling would make the least direct gap 3.40 eV, as in HSE06. The coupling narrows r²SCAN's least direct gap by 0.95 eV, to 2.03 eV, which the shift makes 2.45 eV. It narrows r²SCAN's band gap by 0.96 eV, and the same change turns the 3.18 eV in HSE06 into 2.22 eV.", "Some polarisation reaches 1 per μm at 2.45 eV, and at 2.55 eV all of them do, a spread of 0.10 eV. The first polarisation lies at 19° from c and the last at 13° from a, 85° apart.", "Up to 9 eV, the mean ε₂, smoothed by 0.1 eV, has peaks of 3.2 at 2.9 eV, 6.3 at 4.2 eV and 5.3 at 5.0 eV.", "The mean index rises by 0.4052 from 656 to 486 nm, for an Abbe number of 3.7, which doesn't count, since the crystal absorbs at or near those wavelengths.", "Sunlight (AM1.5G) offers 10.3 mA/cm² above the band gap of 2.22 eV, of which a film 500 nm thick on a mirror, with no reflection at its front, absorbs 6.7 by direct transitions. With only the radiative loss of a perfect absorber with that gap, a film's efficiency would be 11.8%.", "Without the coupling, by the same functional and shift, absorption would reach 1 per μm at 3.42 eV, which is 0.24 eV above its band gap of 3.18 eV; the spread between polarisations would be 0.10 eV; the index at 589 nm would be 2.29; the Abbe number would be 11.4; a film's efficiency would be 1.5%."]}, "run_times": {"this_property": ["r²SCAN single point, 2 runs (12 atoms): 7 s (24 k-points) and 17 s (96 k-points) on 4 vCPUs (Intel Xeon).", "r²SCAN single point with band energies, 2 runs (12 atoms, 24 k-points): 8 s (bands at 71 k-points) and 14 s (bands at 50 k-points) on 16 vCPUs (Intel Xeon).", "HSE06 single point with band energies (12 atoms, 24 k-points, bands at 7 k-points): 28 s on 16 vCPUs (Intel Xeon).", "r²SCAN+SOC single point with band energies (12 atoms, 24 k-points, with a search for the band edges over many further k-points): 17 s on 16 vCPUs (Intel Xeon).", "r²SCAN+SOC single point with independent-particle optics (12 atoms, 72 k-points, 576-point k-mesh for the optics, 250 bands): 7.7 min on 16 vCPUs (Intel Xeon).", "r²SCAN single point with independent-particle optics (12 atoms, 72 k-points, 576-point k-mesh for the optics, 125 bands): 35 s on 16 vCPUs (Intel Xeon).", "r²SCAN single point with independent-particle optics (12 atoms, 48 k-points, 24-point k-mesh for the optics, 125 bands, k·p interpolation between the k-points): 2.3 min on 4 vCPUs (Intel Xeon).", "Together these used 2.7 vCPU-hours."]}}